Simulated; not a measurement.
{"formula": "Li2AgBr2Cl", "space_group": "Cmc2_1", "property": "electric field gradients and quadrupole couplings", "method": {"name": "r²SCAN+rVV10", "program": "dft", "known_error": "In our tests on 74 crystals, 83 quadrupole couplings of various elements lay typically 10% from the measured ones, and within 25% four times in five, though small ones can be far off."}, "notes": ["The gradients are for atoms at rest. Vzz is the tensor's principal value of largest size. A coupling is the size of eQVzz/h, for the isotope's tabulated quadrupole moment Q (Stone, IAEA, INDC(NDS)-0833, 2021).", "The remaining notes are on the crystal's structure and ground state.", "r²SCAN+rVV10 puts Cu's and Ag's filled d levels too high, so such a compound's gap is typically 1 to 2 eV too narrow, and can close."], "caution": "Some of these results are doubtful; see the notes after them.", "values": {"sites": {"Li": {"Vzz_1e21_V_per_m2": -0.031, "asymmetry": 0.17, "isotope": "7Li", "quadrupole_coupling_size_MHz": 0.03, "highest_NQR_line_MHz": 0.015}, "Ag": {"Vzz_1e21_V_per_m2": -0.61, "asymmetry": 0.9}, "Br": {"Vzz_1e21_V_per_m2": 7.83, "asymmetry": 0.03, "isotope": "79Br", "quadrupole_coupling_size_MHz": 58.4, "highest_NQR_line_MHz": 29.2}, "Cl": {"Vzz_1e21_V_per_m2": -3.16, "asymmetry": 0.85, "Vzz_axis": "along a", "isotope": "35Cl", "quadrupole_coupling_size_MHz": 6.25, "highest_NQR_line_MHz": 3.48}}}, "structure": {"cell": {"a": 12.265, "b": 7.172, "c": 6.703}, "sites": [["Li", "8b", 0.1614, 0.1735, 0], ["Ag", "4a", 0, 0.3322, 0.4819], ["Br", "8b", 0.1752, 0.1543, 0.6274], ["Cl", "4a", 0, 0.321, 0.0939]], "relaxed_in": "r²SCAN+rVV10", "starting_structure": "a calculated one from the Alexandria database"}, "ground_state": {"method": "r²SCAN+rVV10", "program": "dft", "energy_above_hull_meV_per_atom": 61, "magnetic_order": "none"}, "notes_on_the_results": {"notes": ["By Löwdin's projections, Cl's p orbital along the axis of Vzz holds 1.93 electrons, and the two across it 1.89 each on average. These counts move charge from anions to cations, so they compare only between sites with like neighbours, and to about 0.03 electron. In our tests an imbalance of under 0.2 electron followed the gradient poorly.", "Where the asymmetry is near 1, Vzz's sign and axis say little."]}, "run_times": {"this_property": ["r²SCAN+rVV10 single point with electric field gradients (12 atoms, 128 k-points): 43 s on 4 vCPUs (Intel Xeon).", "r²SCAN+rVV10 single point (12 atoms, 128 k-points): 45 s on 4 vCPUs (Intel Xeon).", "Together these used 5.9 vCPU-minutes."]}}